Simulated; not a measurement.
{"formula": "In6MoO12", "space_group": "R-3", "property": "point defect", "of": {"defect": "Mn on In's site"}, "method": {"name": "HSE06 supercell at one k-point, with the atoms held where r²SCAN left them after a search in PBEsol, and corrected for its size", "program": "VASP 6.6.1, with our DFT code for the band gap and the permittivities, and pydefect 0.10.1 for the correction", "known_error": "Twelve levels of V to Ni in five semiconductors, none an oxide or halide, lay 0.2 eV too near the valence band on average and up to 0.75."}, "notes": ["Charges from +4 to 0 were calculated, in a supercell of 76 atoms whose images lie 9.5 Å apart. There, at one mean-value k-point, away from Γ, VASP relaxed 32 defect structures with PBEsol, and then, with r²SCAN, the best at each charge that the defect held. A relaxation stops, often at its first step in the second functional, once it is predicted to gain under 4 meV more in the first or 8 meV in the second, and that gain is counted. One that runs out of steps may have up to 50 meV left. The size correction (after Kumagai and Oba) uses a static permittivity of 21 to 99 by axis.", "VASP then ran HSE06 on five of the defect's structures and on the perfect cell, with the atoms held. Those are the states that were stable in r²SCAN or might become so, with any other spin that lay lowest in PBEsol but that neither of the two could hold, and the hybrid hasn't tested any other charge. The valence-band top is the perfect cell's highest level, moved by r²SCAN's step from its k-point to the true top, and the gap of 3.7 eV is HSE06's by our DFT code.", "Only the nearest neighbours are listed, so longer bonds may be left out.", "The remaining notes are on the crystal's structure and ground state.", "The gap in r²SCAN is typically 20 to 30% too narrow, by our tests."], "caution": "Some of these results are doubtful; see the notes after them.", "structure": {"cell": {"a": 9.508, "c": 8.951}, "sites": [["In", "18f", 0.0336, 0.2497, 0.6445], ["Mo", "3a", 0, 0, 0], ["O", "18f", 0.0172, 0.1768, 0.8814], ["O", "18f", 0.0195, 0.2187, 0.3946]], "relaxed_in": "r²SCAN", "starting_structure": "a calculated one from the Alexandria database"}, "values": {"host_band_gap_eV": 3.67, "stable_charges": [4, 3, 2, 1, 0], "further_charges_may_be_stable": true, "transition_levels": [{"charges": "+4/+3", "above_valence_band_eV": 0.23, "below_conduction_band_eV": 3.44}, {"charges": "+3/+2", "above_valence_band_eV": 0.5, "below_conduction_band_eV": 3.17}, {"charges": "+2/+1", "above_valence_band_eV": 0.76, "below_conduction_band_eV": 2.91}, {"charges": "+1/0", "above_valence_band_eV": 1.6, "below_conduction_band_eV": 2.07}]}, "ground_state": {"method": "r²SCAN", "program": "our DFT code", "energy_above_hull_meV_per_atom": 32, "magnetic_order": "none"}, "notes_on_the_results": {"notes": ["As the Fermi level rises through the gap, the defect's charge goes from +4 to +3, then +2, then +1, then 0. (+4/+3) lies 0.23 eV above the valence-band top and 3.44 eV below the conduction-band bottom. (+3/+2) lies 0.50 eV above the valence-band top and 3.17 eV below the conduction-band bottom. (+2/+1) lies 0.76 eV above the valence-band top and 2.91 eV below the conduction-band bottom. (+1/0) lies 1.60 eV above the valence-band top and 2.07 eV below the conduction-band bottom. No negative state was found to be stable in the gap.", "Counting from the valence-band top, the study from r²SCAN's energies, in the same gap, has (+4/+3) at 0.93 eV; (+3/+2) at 1.08 eV; (+2/+1) at 1.28 eV; (+1/0) at 2.15 eV.", "At a charge of +4, it has 5 O at 1.60 to 2.41 Å, where In had 6 O at 2.07 to 2.29 Å (of which 1 O is now 3.19 Å away), and lies 0.5 Å off the site, and one O atom has moved 1.1 Å towards the defect's site. At a charge of +3, with one unpaired electron and 72% of the atoms' spin on one Mn, it has 5 O at 1.64 to 2.30 Å, where In had 6 O at 2.07 to 2.29 Å (of which 1 O is now 3.13 Å away), and lies 0.4 Å off the site, and one O atom has moved 0.9 Å towards the defect's site. At a charge of +2, with two unpaired electrons and 86% of the atoms' spin on one Mn, it has 5 O at 1.72 to 2.15 Å, where In had 6 O at 2.07 to 2.29 Å (of which 1 O is now 3.06 Å away), and lies 0.4 Å off the site. At a charge of +1, with three unpaired electrons and 93% of the atoms' spin on one Mn, it has 5 O at 1.80 to 2.04 Å, where In had 6 O at 2.07 to 2.29 Å (of which 1 O is now 2.99 Å away), and lies 0.4 Å off the site. At a charge of 0, with four unpaired electrons and 94% of the atoms' spin on one Mn, it has 5 O at 1.91 to 2.10 Å, where In had 6 O at 2.07 to 2.29 Å (of which 1 O is now 2.87 Å away), and lies 0.3 Å off the site.", "At a charge of +4, HSE06 leaves a force of 1.5 eV/Å, net of any in the perfect cell, on an atom, so that state might gain up to some tenths of an eV by relaxing.", "Where Mn has a partly filled d or f shell, its levels are less sure, since its structures and spins come from semilocal functionals, and a hybrid too can misplace such a shell. No run was made at a negative charge, since the search stops where PBEsol shows no level of the defect's own for more electrons, so such a state isn't ruled out. That near the valence-band top, and at so high a charge, (+4/+3) may not lie in the gap at all, given the error of the correction for the cell's size.", "In the study in r²SCAN, the last hole at a charge of +4 is bound hardly more deeply, if at all, than one that traps itself in the perfect crystal, which gains 0.85 eV with its self-interaction avoided. So it may belong or pass to the host, and that charge may not be stable. In such a compound of Mo, HSE06's gap may be too wide as well as too narrow, and the levels' depths err with it."]}, "run_times": {"this_property": ["Our DFT code, r²SCAN single point (19 atoms, 54 k-points): 9 s on 4 vCPUs (Intel Xeon 6975P-C).", "Our DFT code, HSE06 single point with band energies (19 atoms, 54 k-points, bands at 3 k-points): 57 s on 16 vCPUs (AMD EPYC).", "Our DFT code, r²SCAN single point with band energies (19 atoms, 100 k-points, bands at 4 k-points): 5 s on 16 vCPUs (Intel Xeon).", "Our DFT code, r²SCAN DFPT Γ-point phonons, permittivity and Born charges with their ground state (19 atoms, 81 k-points, further k-points of its own for the field's response): 62 s on 16 vCPUs (AMD EPYC).", "Our DFT code, r²SCAN DFPT Γ-point phonons with their ground state (19 atoms, 275 k-points): 84 s on 16 vCPUs (AMD EPYC).", "pydefect, finite-size charge corrections, 33 runs: 2 to 3 s each on 4 vCPUs, summing to 80 s.", "Its runs, timed or not, include those on the perfect crystal, and the semilocal search for the defect's structures."]}}